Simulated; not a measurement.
{"formula": "YSc2MgZn4", "space_group": "R-3m", "property": "plasma frequency and Fermi velocity", "method": {"name": "r²SCAN", "program": "The DFT code and BoltzTraP2 26.3.1", "known_error": "In our tests on 28 metals, its plasma frequencies missed the measured ones by 13% in the median and were mostly too high, most of all in the magnets Fe and FeSn, at 1.7 and 2.6 times the measured."}, "notes": ["BoltzTraP2 interpolated the bands from 1030 irreducible k-points. The sums over the Fermi surface are at 300 K, without spin–orbit coupling. The plasma frequency is Drude's, unscreened. All electrons are taken to have one mean free path λ, which isn't calculated. Correlations that make electrons heavier are left out."], "structure": {"cell": {"a": 4.724, "c": 23.919}, "sites": [["Y", "3a", 0, 0, 0], ["Sc", "6c", 0, 0, 0.2438], ["Mg", "3b", 0, 0, 0.5], ["Zn", "6c", 0, 0, 0.1248], ["Zn", "6c", 0, 0, 0.3808]], "relaxed_in": "r²SCAN", "starting_structure": "a calculated one from the Alexandria database"}, "values": {"plasma_frequency_eV": 3.71, "rms_fermi_velocity_1e5_m_per_s": 3.98, "resistivity_times_mean_free_path_1e-16_ohm_m2": 15.3, "lowest_plasma_frequency_eV": 3.51, "highest_plasma_frequency_eV": 4.08, "resistivity_times_mean_free_path_along_best_axis_1e-16_ohm_m2": 12.5, "resistivity_times_mean_free_path_along_worst_axis_1e-16_ohm_m2": 17.2}, "ground_state": {"method": "r²SCAN", "program": "dft", "energy_above_hull_meV_per_atom": 64, "magnetic_order": "none"}, "notes_on_the_results": {"notes": ["The plasma frequency is 3.51 eV in the ab plane and 4.08 along c, with a root mean square of 3.71. On their own k-mesh, these sums have 0.64 states per eV and atom at the Fermi level.", "The resistivity times λ is 17.2 × 10⁻¹⁶ Ω m² in the ab plane and 12.5 along c, with a harmonic mean of 15.3."]}, "run_times": {"this_property": ["r²SCAN single point with band energies (8 atoms, 338 k-points, bands at 58 k-points): 18 s on 4 vCPUs (Intel Xeon).", "r²SCAN single point with band energies, 6 runs (8 atoms, 338 k-points): from 4 s (bands at 144 k-points) to 27 s (bands at 1,030 k-points) on 16 vCPUs, summing to 78 s.", "BoltzTraP2, band interpolation and Boltzmann transport, 4 runs (8 atoms, 4 bands): from 4 s (58 irreducible k-points) to 7 s (1,030 irreducible k-points) on 4 vCPUs (AMD EPYC), summing to 20 s.", "Together these used 23 vCPU-minutes."]}}